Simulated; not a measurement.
{"material": "amorphous SiO₂/largely crystalline HfO₂ with an oxide layer of 50% Lu and 50% Nb", "family": "dipole layers between amorphous silica and largely crystalline hafnia", "design": {"dopant": "Nb", "codopant": "Lu", "share": 50}, "added_cations_1e14_per_cm2": {"Lu": 3.63, "Nb": 3.63}, "method": "Learned potentials made this structure. NEP89 quenched the two films, and PET-MAD relaxed them, and then, with every mass set to 25 u, melted the middle of the stack at 5000 K, held it at 3200 K for 4.5 ps, cooled it to 1400 K in 9 ps and then to 100 K, and relaxed it. r²SCAN at 500 eV (PAW, Γ point, dipole correction) then relaxed it for up to 12 steps, towards 0.12 eV/Å. Atoms tagged 0 stayed where the potentials put them, and those tagged 2 moved as one body. The undoped stacks' and crystalline oxides' values were calculated beforehand in the DFT code, with the same PAW files. A threshold shift is the vacuum step of a blank, which is the same stack with a layer of HfO₂, less this stack's.", "check_against_measurements": "This method missed its check: for six elements, differences between mean shifts were 0.32 V off, where 0.25 was allowed and predicting no change gives 0.44. That supports a large change's direction, and not its size. The other quantities are unchecked. No measured shift was compared for Lu. No measured shift was compared for Nb.", "limits": "There is no silicon channel, gate metal or fixed charge, and the layer was put at the interface by hand. The potentials have no explicit long-range electrostatics. PET-MAD's energies favour large dipoles more than r²SCAN's do, so it probably exaggerates differences between layers. The slab's free faces can set its gap. The melt's height is fixed by an assumed volume for each oxide, which the added thickness mostly repeats.", "note": "This is one small glass. Its step scatters from glass to glass by 0.6 to 1.2 V, depending on the layer, so only the mean of many is a prediction. A state's shares are as the DFT code divides it among the atoms, and another division would give other shares.", "zero_of_the_shifts": "The blank only adds HfO₂ to HfO₂, which should shift nothing, yet its vacuum step lies 0.26 ± 0.05 V from that of the stack with no layer, for an unknown cause. So the zero of these shifts is unsure by about that much, and those from the blank were mostly more negative than the measured ones.", "threshold_shift_of_all_cells_V": {"mean": 0.104, "standard_error": 0.074, "cells": 128, "mean_from_the_stack_with_no_layer": 0.369}, "r2SCAN": {"vacuum_step_hafnia_less_silica_eV": -1.912, "slab_gap_eV": 3.645, "highest_filled_state_shares": {"O": 0.91, "Si": 0.04, "Hf": 0.0, "Lu": 0.04, "Nb": 0.0}, "lowest_empty_state_shares": {"O": 0.31, "Si": 0.0, "Hf": 0.07, "Lu": 0.0, "Nb": 0.61}, "threshold_shift_V": 0.906, "largest_force_left_eV_per_angstrom": 0.12, "dopants": {"Lu": {"effective_coordination_number": 5.66, "oxygen_bond_angstrom": 2.224, "share_of_its_oxygens_on_Si": 0.29, "share_of_its_oxygens_on_Hf": 0.57}, "Nb": {"effective_coordination_number": 4.29, "oxygen_bond_angstrom": 1.897, "share_of_its_oxygens_on_Si": 0.0, "share_of_its_oxygens_on_Hf": 0.53}}, "Si_O_Si_bridges": 44, "oxygens_on_one_Si": 8, "O_O_bonds": 0}, "structure_from_the_learned_potentials": {"cell_angstrom": [10.5, 10.5, 29.0], "elements": "O Si O Si O O O O O O Si O Si O O O O Si O Si O O O Si O O Si O O O O Si Si Si O O Si O Si O O O O O O O Si Si Si O Si O Si Si O Si O O O O Si O Si Si O O O O O O Si O O Hf O O Hf Hf Hf Hf O Hf O O Hf O Hf Hf Hf Hf O Hf O O O Hf O O Hf Hf O O O O O O O O O O O Hf Hf O O O O O Hf O Hf Hf O Hf Hf O O O Hf O O O O O O O Hf O O O O O O O O O O O O Lu O O O O O O O Nb Lu Nb O O Nb O Nb Lu Lu O", "tags": "011100111010010010100100011001100000111000110001110100000111101111111011211212222112122221111221122112222122121211212221211211122221121111121211111111111111111111111111", "positions_angstrom": [[3.092, 1.121, 7.376], [0.482, 8.609, 11.443], [5.442, 5.937, 9.379], [5.874, 9.18, 10.632], [2.183, 6.984, 5.585], [3.866, 6.94, 7.626], [1.774, 2.253, 9.345], [10.447, 8.035, 9.994], [2.907, 0.924, 11.301], [9.058, 6.115, 8.294], [2.898, 9.974, 10.549], [5.565, 9.463, 7.218], [1.804, 0.98, 8.342], [10.276, 5.575, 10.364], [3.583, 2.873, 5.562], [0.832, 9.074, 6.224], [9.475, 1.305, 9.672], [8.568, 6.41, 6.784], [1.995, 10.134, 9.209], [7.041, 9.083, 7.78], [3.903, 4.361, 7.859], [0.292, 7.765, 12.77], [1.005, 6.893, 7.897], [4.42, 4.039, 6.345], [9.868, 6.897, 5.895], [5.774, 7.741, 11.382], [6.91, 1.387, 11.514], [9.535, 0.22, 5.216], [8.294, 2.97, 7.845], [0.528, 2.134, 11.645], [4.381, 9.529, 10.129], [8.001, 0.454, 5.748], [0.483, 0.132, 5.95], [3.167, 1.306, 5.771], [6.786, 10.088, 5.01], [8.024, 4.979, 6.161], [3.192, 5.146, 11.534], [7.494, 5.85, 11.01], [3.433, 5.56, 16.735], [7.524, 7.674, 7.026], [7.779, 2.079, 5.57], [0.487, 0.898, 7.397], [6.921, 8.996, 9.384], [5.707, 9.792, 19.308], [7.997, 10.326, 7.278], [5.934, 3.531, 6.552], [3.774, 6.914, 5.981], [8.302, 2.386, 9.335], [2.012, 2.243, 10.959], [2.141, 8.849, 11.434], [7.532, 3.424, 6.494], [4.859, 5.265, 11.804], [3.947, 5.738, 8.732], [5.308, 9.598, 5.621], [4.627, 8.132, 5.27], [0.841, 7.464, 6.373], [4.285, 0.281, 5.204], [6.922, 1.715, 9.892], [6.345, 10.358, 11.631], [10.327, 10.092, 11.539], [9.828, 1.082, 11.255], [4.343, 5.45, 5.517], [10.38, 6.659, 9.127], [5.935, 6.198, 10.902], [8.559, 3.646, 10.266], [9.162, 4.686, 12.589], [2.783, 3.575, 11.421], [2.953, 5.768, 10.017], [8.458, 1.364, 12.075], [1.712, 0.873, 5.139], [8.882, 4.98, 11.06], [4.4, 3.74, 14.691], [3.717, 3.106, 21.983], [6.856, 8.454, 18.271], [6.314, 5.886, 14.048], [8.918, 8.352, 23.937], [1.502, 8.497, 18.081], [10.215, 3.101, 23.566], [2.303, 8.354, 22.465], [4.967, 3.102, 23.567], [6.438, 10.102, 22.175], [6.066, 3.928, 13.735], [4.059, 8.54, 14.417], [8.967, 6.601, 21.98], [9.365, 10.099, 19.865], [8.918, 1.354, 23.937], [10.214, 6.601, 23.565], [10.216, 10.101, 23.566], [7.552, 1.352, 22.462], [1.156, 4.78, 18.617], [3.148, 9.725, 17.998], [3.505, 3.01, 19.909], [8.57, 8.083, 16.132], [8.967, 10.1, 21.98], [3.669, 8.354, 23.941], [6.578, 1.12, 18.473], [0.426, 10.224, 18.28], [3.668, 4.858, 23.942], [2.302, 4.855, 22.466], [3.919, 6.455, 19.892], [1.522, 8.506, 16.177], [0.859, 4.852, 23.988], [3.668, 1.355, 23.94], [8.918, 4.853, 23.938], [1.19, 6.604, 22.177], [1.84, 2.903, 18.796], [8.968, 3.102, 21.979], [6.111, 8.351, 23.985], [2.79, 6.39, 18.079], [6.44, 3.101, 22.177], [2.426, 4.936, 20.31], [4.966, 10.101, 23.567], [5.178, 7.061, 15.127], [0.004, 8.344, 19.814], [6.11, 1.351, 23.988], [9.962, 3.664, 15.094], [1.189, 3.102, 22.178], [1.189, 10.104, 22.177], [7.553, 4.852, 22.462], [7.741, 1.419, 20.347], [2.302, 1.353, 22.466], [9.28, 6.742, 19.922], [10.271, 4.912, 20.061], [7.552, 8.352, 22.462], [3.834, 10.2, 19.823], [10.077, 3.555, 17.951], [2.851, 8.299, 20.168], [3.717, 10.103, 21.982], [4.966, 6.601, 23.566], [6.438, 6.601, 22.175], [3.718, 6.605, 21.982], [7.952, 8.388, 20.338], [7.481, 3.022, 18.207], [0.86, 8.352, 23.99], [8.083, 10.118, 18.335], [4.804, 1.657, 19.298], [8.898, 3.187, 19.823], [5.608, 7.067, 19.177], [7.716, 4.873, 20.292], [0.86, 1.351, 23.99], [2.552, 4.223, 16.765], [6.11, 4.851, 23.988], [3.231, 6.346, 15.351], [1.725, 3.088, 13.955], [5.791, 0.698, 16.789], [7.203, 2.968, 15.05], [2.594, 1.196, 20.439], [0.218, 6.28, 15.066], [4.76, 4.57, 19.436], [4.219, 10.02, 16.064], [6.114, 2.524, 12.312], [2.326, 5.816, 12.701], [9.446, 1.483, 16.732], [10.172, 1.548, 19.721], [5.734, 8.322, 16.585], [3.619, 1.044, 14.726], [0.16, 6.568, 17.951], [2.908, 2.636, 15.191], [6.572, 5.112, 18.36], [9.398, 6.569, 16.389], [8.143, 5.103, 16.515], [1.843, 1.596, 16.573], [0.492, 1.6, 17.819], [5.054, 5.582, 16.793], [8.664, 3.184, 16.17], [0.474, 4.796, 13.513], [1.917, 7.711, 14.209], [8.074, 6.777, 18.322]]}, "structure_after_r2SCAN": {"cell_angstrom": [10.5, 10.5, 29.0], "elements": "O Si O Si O O O O O O Si O Si O O O O Si O Si O O O Si O O Si O O O O Si Si Si O O Si O Si O O O O O O O Si Si Si O Si O Si Si O Si O O O O Si O Si Si O O O O O O Si O O Hf O O Hf Hf Hf Hf O Hf O O Hf O Hf Hf Hf Hf O Hf O O O Hf O O Hf Hf O O O O O O O O O O O Hf Hf O O O O O Hf O Hf Hf O Hf Hf O O O Hf O O O O O O O Hf O O O O O O O O O O O O Lu O O O O O O O Nb Lu Nb O O Nb O Nb Lu Lu O", "tags": "011100111010010010100100011001100000111000110001110100000111101111111011211212222112122221111221122112222122121211212221211211122221121111121211111111111111111111111111", "positions_angstrom": [[3.092, 1.121, 7.376], [0.61, 8.589, 11.44], [5.449, 5.918, 9.382], [5.927, 9.125, 10.616], [2.183, 6.984, 5.585], [3.866, 6.94, 7.626], [1.787, 2.225, 9.365], [10.465, 7.959, 10.058], [2.944, 0.817, 11.275], [9.058, 6.115, 8.294], [2.966, 9.894, 10.463], [5.565, 9.463, 7.218], [1.804, 0.98, 8.342], [10.253, 5.486, 10.356], [3.583, 2.873, 5.562], [0.832, 9.074, 6.224], [9.62, 1.393, 9.661], [8.568, 6.41, 6.784], [2.035, 10.108, 9.154], [7.041, 9.083, 7.78], [3.903, 4.361, 7.859], [0.433, 7.874, 12.837], [1.005, 6.893, 7.897], [4.42, 4.039, 6.345], [9.868, 6.897, 5.895], [5.802, 7.707, 11.375], [7.03, 1.248, 11.455], [9.535, 0.22, 5.216], [8.294, 2.97, 7.845], [0.625, 2.183, 11.69], [4.471, 9.529, 10.058], [8.001, 0.454, 5.748], [0.483, 0.132, 5.95], [3.167, 1.306, 5.771], [6.786, 10.088, 5.01], [8.024, 4.979, 6.161], [3.247, 5.066, 11.473], [7.523, 5.836, 11.07], [3.766, 4.95, 16.6], [7.524, 7.674, 7.026], [7.779, 2.079, 5.57], [0.487, 0.898, 7.397], [6.977, 8.951, 9.379], [6.124, 9.085, 19.096], [7.997, 10.326, 7.278], [5.934, 3.531, 6.552], [3.774, 6.914, 5.981], [8.348, 2.357, 9.313], [2.124, 2.168, 10.95], [2.261, 8.707, 11.285], [7.532, 3.424, 6.494], [4.844, 5.308, 11.801], [3.947, 5.738, 8.732], [5.308, 9.598, 5.621], [4.627, 8.132, 5.27], [0.841, 7.464, 6.373], [4.285, 0.281, 5.204], [7.044, 1.528, 9.836], [6.43, 10.257, 11.651], [10.563, 10.129, 11.441], [9.955, 1.077, 11.223], [4.343, 5.45, 5.517], [10.383, 6.617, 9.142], [5.957, 6.16, 10.908], [8.427, 3.62, 10.268], [9.195, 4.446, 12.588], [2.946, 3.476, 11.339], [2.93, 5.726, 9.994], [8.574, 1.252, 12.039], [1.712, 0.873, 5.139], [8.871, 4.908, 11.091], [4.886, 3.165, 14.754], [4.165, 2.383, 21.839], [7.275, 7.74, 18.025], [6.593, 5.454, 14.004], [9.366, 7.629, 23.794], [1.862, 7.767, 18.043], [10.663, 2.378, 23.422], [2.751, 7.63, 22.321], [5.415, 2.378, 23.424], [6.886, 9.378, 22.032], [6.561, 3.489, 13.836], [4.169, 8.039, 14.37], [9.415, 5.878, 21.836], [9.747, 9.42, 19.707], [9.366, 0.631, 23.794], [10.662, 5.878, 23.422], [10.664, 9.377, 23.423], [8.0, 0.628, 22.318], [1.572, 4.08, 18.489], [3.508, 9.006, 17.885], [3.929, 2.294, 19.779], [8.723, 7.434, 16.192], [9.415, 9.377, 21.836], [4.117, 7.631, 23.797], [6.979, 0.416, 18.335], [0.847, 9.548, 18.222], [4.116, 4.135, 23.798], [2.75, 4.132, 22.322], [4.346, 5.754, 19.741], [1.566, 7.778, 16.18], [1.307, 4.129, 23.844], [4.116, 0.632, 23.796], [9.366, 4.13, 23.795], [1.638, 5.88, 22.033], [2.269, 2.201, 18.666], [9.416, 2.379, 21.836], [6.559, 7.628, 23.842], [3.144, 5.752, 17.978], [6.888, 2.378, 22.033], [2.852, 4.222, 20.178], [5.414, 9.378, 23.423], [5.359, 6.586, 15.015], [0.396, 7.616, 19.663], [6.558, 0.628, 23.845], [10.394, 2.945, 14.924], [1.637, 2.379, 22.035], [1.637, 9.38, 22.034], [8.001, 4.128, 22.318], [8.19, 0.679, 20.205], [2.75, 0.63, 22.322], [9.66, 6.009, 19.774], [10.677, 4.177, 19.939], [8.0, 7.629, 22.319], [4.27, 9.48, 19.68], [10.522, 2.824, 17.796], [3.284, 7.585, 20.077], [4.165, 9.38, 21.838], [5.414, 5.878, 23.422], [6.886, 5.878, 22.031], [4.166, 5.881, 21.838], [8.371, 7.681, 20.184], [7.931, 2.31, 18.054], [1.308, 7.629, 23.846], [8.482, 9.433, 18.162], [5.262, 0.94, 19.274], [9.335, 2.48, 19.674], [6.017, 6.369, 19.011], [8.116, 4.148, 20.149], [1.308, 0.628, 23.846], [2.906, 3.596, 16.665], [6.558, 4.127, 23.844], [3.463, 5.774, 15.262], [2.22, 2.644, 13.805], [6.084, 0.197, 16.672], [7.665, 2.285, 14.965], [3.014, 0.473, 20.294], [0.357, 5.689, 14.824], [5.158, 3.853, 19.252], [4.492, 9.548, 15.939], [6.256, 2.422, 12.221], [2.266, 5.572, 12.637], [9.964, 0.754, 16.557], [10.601, 0.867, 19.573], [5.974, 7.813, 16.452], [4.034, 0.515, 14.448], [0.491, 5.796, 17.828], [3.346, 2.068, 15.039], [6.955, 4.395, 18.192], [9.714, 5.955, 16.285], [8.584, 4.403, 16.35], [2.405, 0.862, 16.463], [0.989, 0.881, 17.683], [5.385, 5.036, 16.669], [9.144, 2.45, 16.064], [0.652, 4.113, 13.29], [2.006, 7.231, 14.147], [8.438, 6.017, 18.202]]}, "run_times": ["melt and quench of 2 cells with the learned potential PET-MAD, 64 runs (168 atoms): 2,389 to 7,216 s each on 4 vCPUs (AMD EPYC, Intel Xeon).", "r²SCAN relaxation, 128 runs (168 atoms): 129 to 948 s each on 16 vCPUs (AMD EPYC, Intel Xeon).", "HSE06 single point, 4 runs (168 atoms): 418 to 875 s each on 16 vCPUs (AMD EPYC, Intel Xeon)."]}